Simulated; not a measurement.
{"formula": "Mg2V2O7", "space_group": "P-1", "property": "vacancy", "of": {"defect": "O vacancy", "site": ["O", "2i", 0.317, 0.2636, 0.2345], "charge": 0}, "method": {"name": "r²SCAN supercell, relaxed in a fixed cell", "program": "dft", "known_error": "In 25 pure metals the vacancy's energy was 0.3 eV from the measured one on average and up to 1.1 eV off, and O's in twelve oxides 0.8 eV and up to 1.9; no alloy or metallic compound was checked, and of magnetic compounds only two oxides, whose O vacancies were 0.3 and 0.9 eV too high."}, "notes": ["It is in a supercell of 88 atoms that repeats every 10.5 Å.", "In the compound the chemical potential of O is at most its element's, and wherever it is lower, the vacancy costs less by as much.", "Only the neutral defect was calculated, though in a crystal with a gap a charged one may cost less.", "An element's sites are numbered in the order in which the structure lists them.", "The remaining notes are on the crystal's structure and ground state.", "A real form can lie above another if it is made at high pressure or temperature. DFT can also misrank two forms, as r²SCAN puts rutile above anatase, and hcp Co above bcc.", "In our tests on thirteen oxides of pentavalent V, the gap in r²SCAN was from 13% narrower than the measured one to 30% wider, and more often wider."], "structure": {"cell": {"a": 4.93, "b": 5.407, "c": 10.593, "alpha": 101.01, "beta": 102.38, "gamma": 98.56}, "sites": [["Mg", "2i", 0.012, 0.2896, 0.084], ["Mg", "2i", 0.0738, 0.2869, 0.5832], ["V", "2i", 0.3575, 0.2905, 0.8634], ["V", "2i", 0.4621, 0.1524, 0.3598], ["O", "2i", 0.1325, 0.4599, 0.7863], ["O", "2i", 0.1925, 0.0784, 0.933], ["O", "2i", 0.2095, 0.0543, 0.4379], ["O", "2i", 0.2642, 0.6147, 0.5402], ["O", "2i", 0.2929, 0.5813, 0.0449], ["O", "2i", 0.317, 0.2636, 0.2345], ["O", "2i", 0.3981, 0.1193, 0.7096]], "relaxed_in": "r²SCAN", "starting_structure": "a measured one from the Crystallography Open Database"}, "values": {"formation_energy_with_its_atom_put_in_its_element_eV": 3.84, "the_same_with_no_atom_moved_eV": 5.17, "element_as": "O₂ molecules", "change_of_net_moment_muB": 2.0}, "ground_state": {"method": "r²SCAN", "program": "dft", "energy_above_hull_meV_per_atom": 9, "magnetic_order": "none"}, "notes_on_the_results": {"notes": ["Of the sites that DFT relaxed, the cheapest is O6.", "Relaxing moves the nearest atom, V, by 0.67 Å outwards. The distances that shorten by 0.4 Å or more, to under 3.6 Å, are 1 O–V from 2.90 to 1.90 Å, 1 V–V from 3.64 to 3.01 Å, 1 O–V from 3.82 to 3.34 Å and 1 O–V from 3.89 to 3.49 Å.", "The crystal's gap in r²SCAN is 3.12 eV, and the vacancy leaves 1.0 electrons in it, about 2.3 eV above the valence band, and 1.0 electrons in it, about 2.6 eV above the valence band.", "A learned potential (PET-OMat) gave DFT its first guesses. It also pushed the atoms around this vacancy to look for other minima, and the lowest that it reached in that way led DFT to the form that counts. Such a search can miss a still lower one. From the undistorted crystal, DFT reached the same energy. Also relaxed: O1, 0.06 eV higher (its largest move is O's 0.68 Å, its shortest new contact is O–V at 1.91 Å and its highest filled level lies about 2.6 eV above the valence band); O2 from its first guess, 0.43 eV higher (its largest move is O's 2.38 Å, its shortest new contact is O–V at 1.94 Å and its highest filled level lies about 2.8 eV above the valence band); O7 from a pushed guess, 0.55 eV higher (its largest move is V's 1.13 Å, its shortest new contact is O–V at 1.86 Å and its highest filled level lies about 2.8 eV above the valence band); O2 from the undistorted crystal, 0.58 eV higher; O4 from the undistorted crystal, 0.87 eV higher; O7 from the undistorted crystal, 1.01 eV higher; O5 from the undistorted crystal, 1.03 eV higher; O3 from the undistorted crystal, 1.18 eV higher; O3 from its first guess, 1.36 eV higher.", "The remaining notes are on the crystal's structure and ground state.", "The crystal lies 9 meV per atom above another structure of this formula, a measured one (COD 9009746) in space group P2_1/c."]}, "run_times": {"this_property": ["The learned potential PET-OMat, relaxations of a supercell with a vacancy (87 atoms, 7 defect positions): 4.3 min on 16 vCPUs (Intel Xeon).", "r²SCAN relaxation in a fixed cell, 34 runs (8 k-points): from 35 s (88 atoms, 6 steps) to 6.4 min (87 atoms, spin-polarised, 18 steps) on 16 vCPUs (AMD EPYC), summing to 84 min.", "r²SCAN single point, 57 runs: from 11 s (22 atoms, 108 k-points) to 3.3 min (87 atoms, 3×3×3 k-mesh, spin-polarised) on 16 vCPUs (AMD EPYC), summing to 70 min.", "r²SCAN single point (22 atoms, 32 k-points): 10 s on 4 vCPUs (AMD EPYC).", "Together these used 42 vCPU-hours.", "Its runs, timed or not, include those on the perfect crystal, but not any shared ones behind its element's energy."]}}